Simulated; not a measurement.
{"formula": "InAlAs2", "space_group": "I-42d", "property": "point defect", "of": {"defect": "Si on Al's site"}, "method": {"name": "DD-RSH-CAM supercell at one k-point, with the atoms held where r²SCAN+rVV10 left them after a search in PBEsol, and corrected for its size", "program": "VASP 6.6.1, with our DFT code for the band gap and the permittivities, and pydefect 0.10.1 for the correction", "known_error": "Seventeen donors' levels were 0.19 eV from measured ones on average, but the six deeper than 0.1 eV were 0.4 off and the worst 1.7."}, "notes": ["Charges from +1 to −3 were calculated, in a supercell of 48 atoms whose images lie 11.0 Å apart. There, at one mean-value k-point, away from Γ, VASP relaxed 15 defect structures with PBEsol, and then, with r²SCAN+rVV10, the best at each charge that the defect held. A relaxation stops, often at its first step in the second functional, once it is predicted to gain under 4 meV more in the first or 8 meV in the second, and that gain is counted. One that runs out of steps may have up to 50 meV left. The size correction (after Kumagai and Oba) uses a static permittivity of 12.2 to 12.3 by axis.", "Only the nearest neighbours are listed, so longer bonds may be left out.", "A shallow level's depth isn't the hybrid's own, since the model takes its mass and permittivity from the study in r²SCAN.", "The remaining notes are on the crystal's structure and ground state.", "The gap in r²SCAN+rVV10 is typically 20 to 30% too narrow, by our tests."], "values": {"host_band_gap_eV": 1.79, "stable_charges": [1, 0], "transition_levels": [{"charges": "+1/0", "above_valence_band_eV": 1.79, "below_conduction_band_eV": 0.0, "kind": "shallow donor"}]}, "structure": {"cell": {"a": 5.871, "c": 11.689}, "sites": [["In", "4a", 0, 0, 0], ["Al", "4b", 0, 0, 0.5], ["As", "8d", 0.2761, 0.25, 0.125]], "relaxed_in": "r²SCAN+rVV10", "starting_structure": "a calculated one from the Alexandria database"}, "ground_state": {"method": "r²SCAN+rVV10", "program": "our DFT code", "energy_above_hull_meV_per_atom": 0, "magnetic_order": "none"}, "notes_on_the_results": {"notes": ["VASP then ran DD-RSH-CAM on two of the defect's structures and on the perfect cell, with the atoms held. Those are the states that were stable in r²SCAN or might become so, and the hybrid hasn't tested any other charge. The valence-band top is the perfect cell's highest level, moved by r²SCAN's step from its k-point to the true top, and the gap of 1.8 eV is DD-RSH-CAM's by our DFT code. DD-RSH-CAM's share of exact exchange falls from 100% at short range to 10% at long range, which is the inverse of the crystal's electronic permittivity, and is half way between at 0.4 Å.", "As the Fermi level rises through the gap, the defect's charge goes from +1 to 0. (+1/0) is shallow: no deeper state of its electron was found, and a hydrogen-like model with a calculated band mass of 0.1 free-electron masses binds it by under 0.01 eV. No negative state was found to be stable in the gap.", "Counting from the valence-band top, the study from r²SCAN+rVV10's energies, in HSE06's gap of 1.6 eV, has (+1/0) shallow, under 0.01 eV from the conduction-band bottom by a hydrogen-like model.", "At a charge of +1, it has 4 As at 2.39 Å, where Al had 4 As at 2.45 Å.", "The remaining notes are on the crystal's structure and ground state.", "An estimate puts this formula's other structure higher. It rests on a stored DFT result in our DFT code's r²SCAN, shifted by a fit to the scale of our DFT code's r²SCAN+rVV10. Only the shift depends on a structure that a learned potential relaxed."]}, "run_times": {"this_property": ["Our DFT code, r²SCAN DFPT permittivity and Born charges with their ground state (8 atoms, 147 k-points, 8×8×8 k-mesh for the density and further k-points of its own for the field's response): 35 s on 16 vCPUs (AMD EPYC).", "Our DFT code, RPA@r²SCAN dielectric matrix at one q-point with its ground state (8 atoms, 4 k-points, 840 empty bands, 150 eV screening cutoff): 10 s on 16 vCPUs (AMD EPYC).", "Our DFT code, DD-RSH-CAM single point (8 atoms, 75 k-points): 41 s on 16 vCPUs (AMD EPYC).", "Our DFT code, DD-RSH-CAM's screened stand-in single point with band energies (8 atoms, 75 k-points, bands at 3 k-points): 46 s on 16 vCPUs (AMD EPYC).", "Our DFT code, r²SCAN single point, 2 runs (8 atoms): 7 s (75 k-points) and 9 s (200 k-points) on 4 vCPUs (AMD EPYC).", "Our DFT code, r²SCAN single point with band energies, 3 runs (8 atoms): from 5 s (5×5×5 k-mesh, bands at 4 k-points) to 12 s (75 k-points, bands at 49 k-points) on 4 vCPUs (AMD EPYC), summing to 26 s.", "Our DFT code, HSE06 single point with band energies (8 atoms, 75 k-points, bands at 3 k-points): 39 s on 16 vCPUs (AMD EPYC).", "Our DFT code, r²SCAN DFPT Γ-point phonons, permittivity and Born charges with their ground state (8 atoms, 147 k-points, 8×8×8 k-mesh for the density and further k-points of its own for the field's response): 49 s on 16 vCPUs (AMD EPYC).", "pydefect, finite-size charge corrections, 19 runs: 2 to 3 s each on 4 vCPUs, summing to 42 s.", "Its runs, timed or not, include those on the perfect crystal, and the semilocal search for the defect's structures."]}}